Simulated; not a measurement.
{"material": "TaPd₂ on AlGaN₂(0001)", "family": "contacts to nitride semiconductors", "design": {"semiconductor": "AlGaN2", "face": "(0001)", "contact": "TaPd2"}, "name": "TaPd₂ on AlGaN₂(0001)", "semiconductor": "AlGaN2", "semiconductor_face": "(0001)", "contact": "TaPd2", "contact_structure": "relaxed from COD 1523675", "contact_space_group": "Immm", "spin": "none, so any magnetic order is left out", "terminating_element": null, "segregated_element": null, "method": "Periodic cells of alternating semiconductor and contact, each with two interfaces and its own orientation of the contact, which takes the strain. The learned potential PET-MAD chose each cell's endings and arrangement. Our DFT code then relaxed all but the semiconductor's middle in r²SCAN (PAW, 480 eV). A barrier joins r²SCAN's Fermi level to the bulk's HSE06 band edges through the electrostatic potential in that middle, with spin–orbit coupling in the valence edge. It is the named face's, and the interface energy is the mean of that face's and the opposite one's. The interface energy is against the bulk semiconductor and the strained contact, whose strain energy is the learned potential's, at the chemical potentials given, which are in the middle of any range that is left free, and against the pure element for any added atoms. That with no reservoir has each cell at the potentials that favour it least, of those that the two crystals allow with the difference between the two mixed elements held as given. A relaxation has settled once its forces are under 0.12 eV/Å and the next step promises under 0.03 eV, or once they are under 0.35 eV/Å and two steps have gained under 0.03 eV.", "check_against_measurements": {"summary": "This method failed its comparison with measurements on such contacts. Against published electron barriers of 13 contacts on GaN and AlN, it was 1.16 eV off (root mean square), though studies of n-type and p-type layers differ by more than that among themselves. Within one study, the difference between two contacts was 1.00 eV off, which is worse than the 0.42 eV of predicting none. AlGaN₂, BN, most compounds and interface energies are unchecked. That comparison came before the search was made to favour stoichiometric faces, and a rerun of most of its cases was still worse than predicting none. The calculated gaps of GaN and AlN are 3.15 and 5.61 eV, against a measured 3.43 (Liu et al., MRS Proceedings) and 6.02 (Physical Review B 82, 075208, 2010). So these values are this method's, and aren't known to be a real contact's.", "properties": {}}, "notes": ["across this face the ordered alloy is a stack of pure planes, and each face is tried with only three of its four endings, so which parent compound's layer the contact meets, and a surplus of up to a plane, needn't be a preference", "on this polar face the barrier is rough, as the potential's slope in the semiconductor's middle is followed in a straight line to the face", "every interface is clean and at 0 K; the search lets the outer 3 to 4 Å of each crystal mix, which for a reactive metal can take up most or all of the contact, as that may be only 11 Å thick", "the search is short and can miss the lowest arrangement, and the barriers have no image lowering or band bending", "the k-mesh is shifted to leave out the zone's centre, so states at a band's very edge aren't sampled; a negative barrier means that the Fermi level lies in the band, and its size is rough", "VASP supplied the band edges' small steps from the k-mesh to the true extrema, and the spin–orbit shift", "the two mixed elements' chemical potentials differ as the energies of formation of AlN and GaN do, or as nearly as the contact allows", "in choosing the cells, any more or less N than a stoichiometric face has was priced at whichever end of the semiconductor's range of chemical potentials favours it least", "AlGaN₂ is an ordered crystal, which stands for the alloy with equal parts", "the search could add or remove outer atoms, so the element that meets the contact needn't be the one that usually ends this face"], "caution": "Some of these results are doubtful; see the notes after them.", "electron_barrier_eV": 1.06, "hole_barrier_eV": 3.12, "hse06_band_gap_eV": 4.18, "interface_energy_J_per_m2": 1.55, "interface_energy_with_no_reservoir_J_per_m2": 1.68, "values_are": "means over the cells", "cells_without_a_result": 0, "barrier_standard_error_eV": 0.23, "barrier_standard_error_is": "from these cells' scatter", "chemical_potentials_against_the_elements_eV": {"Al": -2.6, "Ga": -0.65, "N": -0.65, "Ta": -0.7, "Pd": -0.35}, "cells": [{"contact_face": "(110)", "contact_strains_percent": [0.2, -1.5], "area_angstrom2": 60.0, "formula": "Al28Ga35N63Pd36Ta18", "electron_barrier_eV": 1.52, "hole_barrier_eV": 2.66, "interface_energy_J_per_m2": 1.51, "rough_electron_barrier_at_the_opposite_face_eV": 1.8, "k_mesh": [4, 4, 1], "largest_force_eV_per_angstrom": 0.088, "relaxation_settled": true, "thickest_mixed_layer_angstrom": 2.4, "contact_atoms": 54, "contact_atoms_over_3.6_angstrom_from_the_semiconductors": 33, "structure_from_the_learned_potential": {"lattice_angstrom": [[-1.573, 8.172, 0.0], [-6.291, -5.448, 0.0], [1.931, 0.586, 37.367]], "species": ["Ta", "Ta", "Pd", "Pd", "Pd", "Pd", "Ta", "Pd", "Pd", "Pd", "Pd", "Pd", "Pd", "Pd", "Pd", "Ta", "Ta", "Ta", "N", "N", "N", "N", "N", "N", "N", "Ga", "Ga", "Ga", "Ga", "Ga", "Ga", "Ga", "N", "N", "N", "N", "N", "N", "N", "Al", "Al", "Al", "Al", "Al", "Al", "Al", "N", "N", "N", "N", "N", "N", "N", "Ga", "Ga", "Ga", "Ga", "Ga", "Ga", "Ga", "N", "N", "N", "N", "N", "N", "N", "Al", "Al", "Al", "Al", "Al", "Al", "Al", "N", "N", "N", "N", "N", "N", "N", "Ga", "Ga", "Ga", "Ga", "Ga", "Ga", "Ga", "N", "N", "N", "N", "N", "N", "N", "Al", "Al", "Al", "Al", "Al", "Al", "Al", "N", "N", "N", "N", "N", "N", "N", "Ga", "Ga", "Ga", "Ga", "Ga", "Ga", "Ga", "N", "N", "N", "N", "N", "N", "N", "Al", "Al", "Al", "Al", "Al", "Al", "Al", "N", "N", "N", "N", "N", "N", "N", "Ga", "Ga", "Ga", "Ga", "Ta", "Ga", "Ga", "Pd", "Pd", "Pd", "Pd", "Pd", "Pd", "Ta", "Ga", "Ta", "Pd", "Pd", "Pd", "Pd", "Ta", "Pd", "Pd", "Ta", "Ta", "Ta", "Ta", "Ta", "Pd", "Pd", "Pd", "Pd", "Pd", "Pd", "Ta", "Ta", "Ta", "Pd", "Pd", "Pd", "Pd", "Pd", "Pd"], "cartesian_positions_angstrom": [[-2.51, 6.756, -14.981], [-5.647, -2.336, -14.987], [-2.038, 3.988, -15.015], [-3.635, -0.598, -14.959], [-6.138, 0.312, -14.949], [-1.435, 1.212, -14.96], [-4.066, 2.189, -14.932], [-4.612, 4.847, -14.925], [-6.736, 3.063, -14.843], [-2.174, -0.641, -12.752], [-7.425, 1.108, -12.749], [-6.794, -1.603, -12.754], [-2.623, 2.147, -12.715], [-5.225, 2.895, -12.583], [-4.274, -2.548, -12.595], [-3.239, 4.798, -12.546], [-6.328, -4.428, -12.456], [-4.756, 0.178, -12.299], [-3.287, -0.006, -10.645], [-6.168, 0.028, -10.629], [-0.021, 0.084, -10.582], [-3.122, 5.367, -10.587], [-1.534, 2.666, -10.534], [-4.74, 2.724, -10.452], [-4.708, -2.739, -10.42], [-1.616, -0.907, -10.005], [-1.487, 4.502, -9.93], [-3.144, 1.824, -9.892], [-6.313, 1.841, -9.876], [-4.736, 4.511, -9.813], [-6.286, -3.584, -9.727], [-4.71, -0.978, -9.725], [-1.589, -0.906, -8.01], [-1.55, 4.543, -7.962], [-6.314, 1.811, -7.92], [-3.145, 1.81, -7.92], [-4.707, 4.54, -7.874], [-6.287, -3.631, -7.828], [-4.718, -0.911, -7.832], [-3.13, 5.455, -7.354], [-4.722, 2.712, -7.321], [-0.02, -0.017, -7.322], [-1.587, 2.734, -7.31], [-3.129, 0.008, -7.316], [-6.301, 0.008, -7.301], [-4.702, -2.736, -7.256], [-4.715, -2.727, -5.397], [-6.295, 0.002, -5.428], [-3.136, -0.001, -5.436], [-4.722, 2.718, -5.437], [-0.011, -0.007, -5.441], [-1.581, 2.734, -5.431], [-3.139, 5.454, -5.461], [-6.299, -3.634, -4.754], [-1.576, 4.546, -4.751], [-4.716, -0.902, -4.751], [-6.296, 1.819, -4.753], [-1.573, -0.913, -4.75], [-3.148, 1.816, -4.753], [-4.706, 4.536, -4.756], [-6.291, -3.632, -2.798], [-1.573, 4.54, -2.798], [-4.718, -0.908, -2.798], [-6.291, 1.816, -2.798], [-1.573, -0.908, -2.798], [-3.145, 1.816, -2.798], [-4.718, 4.54, -2.798], [-4.718, -2.724, -2.226], [-6.291, 0.0, -2.226], [-3.145, 0.0, -2.226], [-4.718, 2.724, -2.226], [0.0, 0.0, -2.226], [-1.573, 2.724, -2.226], [-3.145, 5.448, -2.226], [-4.718, -2.724, -0.334], [-6.291, 0.0, -0.334], [-3.145, 0.0, -0.334], [-4.718, 2.724, -0.334], [0.0, 0.0, -0.334], [-1.573, 2.724, -0.334], [-3.145, 5.448, -0.334], [-6.291, -3.632, 0.334], [-1.573, 4.54, 0.334], [-4.718, -0.908, 0.334], [-6.291, 1.816, 0.334], [-1.573, -0.908, 0.334], [-3.145, 1.816, 0.334], [-4.718, 4.54, 0.334], [-6.291, -3.632, 2.3], [-1.573, 4.54, 2.3], [-4.718, -0.908, 2.3], [-6.291, 1.816, 2.3], [-1.573, -0.908, 2.3], [-3.145, 1.816, 2.3], [-4.718, 4.54, 2.3], [-4.718, -2.724, 2.872], [-6.291, 0.0, 2.872], [-3.145, 0.0, 2.872], [-4.718, 2.724, 2.872], [0.0, 0.0, 2.872], [-1.573, 2.724, 2.872], [-3.145, 5.448, 2.872], [-4.718, -2.724, 4.772], [-6.292, 0.001, 4.773], [-3.145, -0.001, 4.774], [-4.719, 2.726, 4.775], [-0.003, -0.0, 4.772], [-1.574, 2.724, 4.774], [-3.147, 5.454, 4.773], [-6.288, -3.634, 5.421], [-1.577, 4.544, 5.418], [-4.719, -0.908, 5.422], [-6.294, 1.818, 5.422], [-1.572, -0.904, 5.433], [-3.146, 1.814, 5.415], [-4.717, 4.545, 5.424], [-6.289, -3.635, 7.393], [-1.581, 4.542, 7.391], [-6.289, 1.818, 7.397], [-4.716, 4.544, 7.401], [-4.716, -0.908, 7.399], [-1.573, -0.899, 7.422], [-3.143, 1.809, 7.408], [-1.56, 2.728, 7.916], [-4.72, 2.73, 7.922], [-3.155, -0.009, 7.946], [-6.296, -0.004, 7.941], [-4.723, -2.725, 7.957], [-3.147, 5.454, 7.971], [-6.28, -5.443, 7.978], [-6.318, -0.022, 9.823], [-4.73, -2.725, 9.841], [-1.573, 2.723, 9.843], [-4.682, 2.719, 9.854], [-3.157, 5.482, 9.878], [-7.834, 2.718, 9.883], [-3.173, 0.03, 9.926], [-1.585, 4.596, 10.6], [-6.298, 1.76, 10.603], [-4.739, 4.6, 10.61], [-1.541, -0.888, 10.618], [-3.109, 1.849, 10.644], [-4.854, -0.963, 10.674], [-6.231, -3.655, 10.686], [-6.009, 0.522, 12.885], [-5.432, -2.329, 12.918], [-1.227, 1.136, 12.918], [-1.768, 4.019, 13.016], [-4.368, 4.974, 13.039], [-3.858, 2.179, 13.103], [-3.386, -0.543, 13.136], [-2.277, 6.704, 13.13], [-6.412, 3.217, 13.23], [-4.856, -0.763, 15.304], [-0.639, 2.803, 15.326], [-2.219, -1.679, 15.335], [-0.139, 0.072, 15.362], [-1.179, 5.451, 15.347], [-5.416, 1.912, 15.417], [-3.294, 3.756, 15.396], [-2.744, 1.048, 15.418], [-4.317, -3.466, 15.454], [-2.139, 2.801, 17.676], [-6.856, 1.92, 17.721], [-3.718, -1.746, 17.656], [-5.84, -3.646, 17.724], [-4.256, 0.884, 17.73], [-2.66, 5.446, 17.659], [-4.794, 3.623, 17.747], [-1.662, -0.016, 17.718], [-6.383, -0.898, 17.651], [-2.854, 0.749, 20.062], [-7.585, -0.174, 20.031], [-4.424, -3.792, 20.066], [-6.481, -5.533, 20.07], [-4.896, -0.996, 20.018], [-3.331, 3.545, 20.107], [-5.463, 1.747, 20.075], [-2.316, -1.896, 20.036], [-7.043, -2.796, 20.069]]}, "structure_relaxed_in_r2scan": {"lattice_angstrom": [[-1.573, 8.172, 0.0], [-6.291, -5.448, 0.0], [1.902, 0.723, 37.386]], "species": ["Ta", "Ta", "Pd", "Pd", "Pd", "Pd", "Ta", "Pd", "Pd", "Pd", "Pd", "Pd", "Pd", "Pd", "Pd", "Ta", "Ta", "Ta", "N", "N", "N", "N", "N", "N", "N", "Ga", "Ga", "Ga", "Ga", "Ga", "Ga", "Ga", "N", "N", "N", "N", "N", "N", "N", "Al", "Al", "Al", "Al", "Al", "Al", "Al", "N", "N", "N", "N", "N", "N", "N", "Ga", "Ga", "Ga", "Ga", "Ga", "Ga", "Ga", "N", "N", "N", "N", "N", "N", "N", "Al", "Al", "Al", "Al", "Al", "Al", "Al", "N", "N", "N", "N", "N", "N", "N", "Ga", "Ga", "Ga", "Ga", "Ga", "Ga", "Ga", "N", "N", "N", "N", "N", "N", "N", "Al", "Al", "Al", "Al", "Al", "Al", "Al", "N", "N", "N", "N", "N", "N", "N", "Ga", "Ga", "Ga", "Ga", "Ga", "Ga", "Ga", "N", "N", "N", "N", "N", "N", "N", "Al", "Al", "Al", "Al", "Al", "Al", "Al", "N", "N", "N", "N", "N", "N", "N", "Ga", "Ga", "Ga", "Ga", "Ta", "Ga", "Ga", "Pd", "Pd", "Pd", "Pd", "Pd", "Pd", "Ta", "Ga", "Ta", "Pd", "Pd", "Pd", "Pd", "Ta", "Pd", "Pd", "Ta", "Ta", "Ta", "Ta", "Ta", "Pd", "Pd", "Pd", "Pd", "Pd", "Pd", "Ta", "Ta", "Ta", "Pd", "Pd", "Pd", "Pd", "Pd", "Pd"], "cartesian_positions_angstrom": [[-2.437, 6.819, -15.02], [-5.567, -2.259, -14.986], [-1.951, 4.108, -15.052], [-3.552, -0.475, -15.034], [-6.04, 0.456, -15.03], [-1.348, 1.314, -15.025], [-4.004, 2.257, -14.956], [-4.517, 4.974, -14.943], [-6.65, 3.188, -14.882], [-2.134, -0.706, -12.824], [-7.396, 1.004, -12.829], [-6.786, -1.712, -12.78], [-2.605, 2.076, -12.761], [-5.221, 2.818, -12.617], [-4.25, -2.604, -12.619], [-3.21, 4.76, -12.545], [-6.301, -4.527, -12.492], [-4.732, 0.116, -12.355], [-3.302, -0.004, -10.621], [-6.162, 0.014, -10.594], [-0.015, 0.087, -10.578], [-3.124, 5.364, -10.597], [-1.549, 2.676, -10.483], [-4.74, 2.729, -10.433], [-4.701, -2.73, -10.392], [-1.63, -0.9, -10.044], [-1.479, 4.511, -9.937], [-3.157, 1.817, -9.891], [-6.311, 1.825, -9.89], [-4.736, 4.512, -9.815], [-6.282, -3.582, -9.746], [-4.716, -0.969, -9.716], [-1.584, -0.908, -8.001], [-1.556, 4.552, -7.94], [-6.317, 1.81, -7.902], [-3.149, 1.803, -7.893], [-4.706, 4.536, -7.854], [-6.289, -3.633, -7.822], [-4.72, -0.91, -7.805], [-3.135, 5.458, -7.354], [-4.723, 2.709, -7.329], [-0.02, -0.016, -7.331], [-1.588, 2.734, -7.327], [-3.127, 0.002, -7.319], [-6.302, 0.009, -7.302], [-4.704, -2.738, -7.268], [-4.716, -2.73, -5.39], [-6.294, 0.001, -5.412], [-3.135, -0.003, -5.424], [-4.722, 2.716, -5.427], [-0.011, -0.008, -5.43], [-1.58, 2.732, -5.428], [-3.138, 5.453, -5.446], [-6.301, -3.636, -4.764], [-1.576, 4.543, -4.759], [-4.715, -0.906, -4.76], [-6.297, 1.819, -4.76], [-1.573, -0.914, -4.755], [-3.147, 1.815, -4.764], [-4.707, 4.534, -4.766], [-6.291, -3.632, -2.798], [-1.573, 4.54, -2.798], [-4.718, -0.908, -2.798], [-6.291, 1.816, -2.798], [-1.573, -0.908, -2.798], [-3.145, 1.816, -2.798], [-4.718, 4.54, -2.798], [-4.718, -2.724, -2.226], [-6.291, 0.0, -2.226], [-3.145, 0.0, -2.226], [-4.718, 2.724, -2.226], [0.0, 0.0, -2.226], [-1.573, 2.724, -2.226], [-3.145, 5.448, -2.226], [-4.718, -2.724, -0.334], [-6.291, 0.0, -0.334], [-3.145, 0.0, -0.334], [-4.718, 2.724, -0.334], [0.0, 0.0, -0.334], [-1.573, 2.724, -0.334], [-3.145, 5.448, -0.334], [-6.291, -3.632, 0.334], [-1.573, 4.54, 0.334], [-4.718, -0.908, 0.334], [-6.291, 1.816, 0.334], [-1.573, -0.908, 0.334], [-3.145, 1.816, 0.334], [-4.718, 4.54, 0.334], [-6.291, -3.632, 2.3], [-1.573, 4.54, 2.3], [-4.718, -0.908, 2.3], [-6.291, 1.816, 2.3], [-1.573, -0.908, 2.3], [-3.145, 1.816, 2.3], [-4.718, 4.54, 2.3], [-4.718, -2.724, 2.872], [-6.291, 0.0, 2.872], [-3.145, 0.0, 2.872], [-4.718, 2.724, 2.872], [0.0, 0.0, 2.872], [-1.573, 2.724, 2.872], [-3.145, 5.448, 2.872], [-4.718, -2.724, 4.766], [-6.289, 0.0, 4.767], [-3.143, -0.002, 4.768], [-4.718, 2.725, 4.769], [-0.002, -0.001, 4.766], [-1.572, 2.723, 4.767], [-3.146, 5.452, 4.767], [-6.288, -3.635, 5.425], [-1.574, 4.542, 5.421], [-4.717, -0.908, 5.428], [-6.294, 1.817, 5.426], [-1.572, -0.906, 5.437], [-3.145, 1.813, 5.421], [-4.718, 4.544, 5.428], [-6.29, -3.635, 7.386], [-1.577, 4.538, 7.381], [-6.29, 1.819, 7.388], [-4.717, 4.541, 7.392], [-4.715, -0.902, 7.392], [-1.575, -0.899, 7.41], [-3.143, 1.81, 7.394], [-1.559, 2.727, 7.933], [-4.723, 2.728, 7.936], [-3.152, -0.009, 7.967], [-6.295, -0.001, 7.959], [-4.723, -2.721, 7.969], [-3.144, 5.45, 7.973], [-6.283, -5.444, 7.991], [-6.309, -0.015, 9.828], [-4.733, -2.719, 9.839], [-1.569, 2.725, 9.843], [-4.692, 2.711, 9.846], [-3.151, 5.459, 9.857], [-7.848, 2.725, 9.882], [-3.152, 0.049, 9.921], [-1.572, 4.595, 10.622], [-6.317, 1.762, 10.638], [-4.745, 4.607, 10.624], [-1.543, -0.918, 10.633], [-3.114, 1.863, 10.636], [-4.846, -0.956, 10.723], [-6.222, -3.654, 10.721], [-6.003, 0.56, 12.91], [-5.413, -2.288, 12.949], [-1.207, 1.224, 12.932], [-1.772, 4.061, 13.024], [-4.389, 5.005, 13.018], [-3.875, 2.26, 13.063], [-3.35, -0.456, 13.101], [-2.29, 6.739, 13.065], [-6.424, 3.249, 13.226], [-4.874, -0.762, 15.242], [-0.664, 2.828, 15.344], [-2.225, -1.684, 15.285], [-0.168, 0.097, 15.346], [-1.195, 5.472, 15.293], [-5.436, 1.908, 15.392], [-3.305, 3.77, 15.37], [-2.768, 1.076, 15.375], [-4.332, -3.454, 15.421], [-2.179, 2.768, 17.634], [-6.891, 1.907, 17.678], [-3.755, -1.771, 17.61], [-5.87, -3.664, 17.698], [-4.29, 0.862, 17.681], [-2.69, 5.436, 17.604], [-4.825, 3.596, 17.695], [-1.696, -0.042, 17.675], [-6.408, -0.9, 17.602], [-2.886, 0.728, 20.016], [-7.618, -0.193, 20.009], [-4.445, -3.802, 20.032], [-6.522, -5.594, 20.023], [-4.943, -1.065, 19.99], [-3.388, 3.488, 20.074], [-5.52, 1.677, 20.016], [-2.355, -1.952, 19.999], [-7.102, -2.846, 20.034]]}}, {"contact_face": "(110)", "contact_strains_percent": [0.2, -1.5], "area_angstrom2": 60.0, "formula": "Al28Ga33N62Pd37Ta18", "electron_barrier_eV": 0.8, "hole_barrier_eV": 3.38, "interface_energy_J_per_m2": 1.63, "rough_electron_barrier_at_the_opposite_face_eV": 2.39, "k_mesh": [4, 4, 1], "largest_force_eV_per_angstrom": 0.086, "relaxation_settled": true, "thickest_mixed_layer_angstrom": 0.2, "contact_atoms": 55, "contact_atoms_over_3.6_angstrom_from_the_semiconductors": 36, "structure_from_the_learned_potential": {"lattice_angstrom": [[-1.573, 8.172, 0.0], [-6.291, -5.448, 0.0], [2.341, 1.703, 37.333]], "species": ["Ta", "Ta", "Pd", "Pd", "Ta", "Pd", "Pd", "Pd", "Pd", "Pd", "Pd", "Pd", "Pd", "Pd", "Pd", "Ta", "Ta", "Ta", "N", "N", "N", "N", "N", "N", "N", "Ga", "Ga", "Ga", "Ga", "Ga", "Ga", "N", "N", "N", "N", "N", "N", "N", "Al", "Al", "Al", "Al", "Al", "Al", "Al", "N", "N", "N", "N", "N", "N", "N", "Ga", "Ga", "Ga", "Ga", "Ga", "Ga", "Ga", "N", "N", "N", "N", "N", "N", "N", "Al", "Al", "Al", "Al", "Al", "Al", "Al", "N", "N", "N", "N", "N", "N", "N", "Ga", "Ga", "Ga", "Ga", "Ga", "Ga", "Ga", "N", "N", "N", "N", "N", "N", "N", "Al", "Al", "Al", "Al", "Al", "Al", "Al", "N", "N", "N", "N", "N", "N", "N", "Ga", "Ga", "Ga", "Ga", "Ga", "Ga", "Ga", "Al", "N", "N", "N", "N", "N", "N", "N", "Al", "Al", "Al", "Al", "Al", "Al", "N", "N", "N", "N", "N", "N", "Ta", "Ga", "Ga", "Ga", "Ga", "Ga", "Ga", "Ta", "Pd", "Pd", "Pd", "Pd", "Pd", "Pd", "Pd", "Ta", "Ta", "Pd", "Pd", "Ta", "Pd", "Pd", "Pd", "Pd", "Ta", "Ta", "Ta", "Ta", "Pd", "Pd", "Pd", "Pd", "Pd", "Pd", "Ta", "Ta", "Ta", "Pd", "Pd", "Pd", "Pd", "Pd", "Pd"], "cartesian_positions_angstrom": [[-1.087, 5.86, -14.955], [-2.706, 1.356, -14.956], [-0.195, 0.442, -14.951], [-2.21, -1.496, -14.985], [-4.288, -3.276, -14.847], [-3.284, 4.025, -14.954], [-0.569, 3.128, -14.872], [-5.412, 2.154, -14.875], [-4.758, -0.438, -14.711], [-6.757, -0.688, -12.677], [-2.354, 2.754, -12.721], [-2.302, -0.013, -12.723], [-5.054, 3.556, -12.655], [-7.429, 1.93, -12.674], [-4.265, -2.002, -12.595], [-3.156, 5.448, -12.554], [-4.742, 0.935, -12.034], [-6.303, -3.657, -11.353], [-4.722, 2.58, -10.554], [-4.741, -2.756, -10.551], [-3.271, 0.066, -10.572], [-1.539, 2.719, -10.556], [-6.162, 0.069, -10.536], [-3.147, 5.45, -10.538], [-0.02, 0.032, -10.529], [-4.75, 4.466, -9.9], [-1.496, 4.544, -9.903], [-1.622, -0.846, -9.896], [-3.058, 1.842, -9.772], [-4.735, -0.996, -9.753], [-6.364, 1.877, -9.757], [-4.715, 4.518, -7.959], [-1.557, 4.552, -7.96], [-1.595, -0.902, -7.957], [-3.139, 1.825, -7.872], [-4.709, -0.922, -7.86], [-6.304, 1.816, -7.862], [-6.291, -3.632, -7.78], [-3.146, 5.446, -7.363], [-1.513, 2.713, -7.318], [-0.023, 0.057, -7.316], [-4.757, -2.774, -7.312], [-4.719, 2.727, -7.297], [-3.14, -0.001, -7.294], [-6.295, -0.005, -7.295], [-4.696, -2.723, -5.414], [-6.292, -0.006, -5.423], [-3.142, 0.004, -5.422], [-4.723, 2.726, -5.424], [-0.011, -0.02, -5.417], [-1.588, 2.744, -5.418], [-3.147, 5.448, -5.47], [-6.292, -3.632, -4.787], [-1.581, 4.544, -4.756], [-4.715, -0.914, -4.754], [-6.3, 1.816, -4.755], [-1.573, -0.916, -4.756], [-3.142, 1.824, -4.754], [-4.712, 4.544, -4.755], [-6.291, -3.632, -2.798], [-1.573, 4.54, -2.798], [-4.718, -0.908, -2.798], [-6.291, 1.816, -2.798], [-1.573, -0.908, -2.798], [-3.145, 1.816, -2.798], [-4.718, 4.54, -2.798], [-4.718, -2.724, -2.226], [-6.291, 0.0, -2.226], [-3.145, 0.0, -2.226], [-4.718, 2.724, -2.226], [0.0, 0.0, -2.226], [-1.573, 2.724, -2.226], [-3.145, 5.448, -2.226], [-4.718, -2.724, -0.334], [-6.291, 0.0, -0.334], [-3.145, 0.0, -0.334], [-4.718, 2.724, -0.334], [0.0, 0.0, -0.334], [-1.573, 2.724, -0.334], [-3.145, 5.448, -0.334], [-6.291, -3.632, 0.334], [-1.573, 4.54, 0.334], [-4.718, -0.908, 0.334], [-6.291, 1.816, 0.334], [-1.573, -0.908, 0.334], [-3.145, 1.816, 0.334], [-4.718, 4.54, 0.334], [-6.291, -3.632, 2.3], [-1.573, 4.54, 2.3], [-4.718, -0.908, 2.3], [-6.291, 1.816, 2.3], [-1.573, -0.908, 2.3], [-3.145, 1.816, 2.3], [-4.718, 4.54, 2.3], [-4.718, -2.724, 2.872], [-6.291, 0.0, 2.872], [-3.145, 0.0, 2.872], [-4.718, 2.724, 2.872], [0.0, 0.0, 2.872], [-1.573, 2.724, 2.872], [-3.145, 5.448, 2.872], [-4.703, -2.719, 4.772], [-6.275, 0.008, 4.774], [-3.152, -0.014, 4.772], [-4.733, 2.735, 4.772], [-0.003, -0.018, 4.773], [-1.575, 2.725, 4.855], [-3.158, 5.462, 4.773], [-6.239, -3.66, 5.374], [-1.574, 4.602, 5.375], [-4.718, -0.914, 5.447], [-6.29, 1.818, 5.435], [-1.582, -0.902, 5.446], [-3.2, 1.785, 5.379], [-4.713, 4.543, 5.445], [-1.572, 2.724, 7.432], [-6.276, -3.639, 7.386], [-1.574, 4.558, 7.389], [-3.158, 1.806, 7.396], [-4.72, 4.534, 7.416], [-1.572, -0.905, 7.418], [-4.717, -0.904, 7.419], [-6.288, 1.817, 7.414], [-0.004, 0.002, 7.96], [-6.288, -0.004, 7.963], [-4.711, 2.729, 7.977], [-3.158, 5.446, 7.996], [-4.717, -2.717, 8.0], [-3.14, -0.003, 8.014], [-6.261, -5.427, 9.867], [-3.157, 5.413, 9.87], [-4.763, -2.712, 9.872], [-4.711, 2.684, 9.891], [-6.325, 0.01, 9.875], [-3.122, 0.022, 9.897], [-6.296, 1.817, 10.643], [-4.754, 4.583, 10.707], [-4.682, -0.923, 10.677], [-1.59, -0.955, 10.67], [-1.64, 4.544, 10.761], [-6.274, -3.585, 10.784], [-3.124, 1.76, 10.84], [-1.54, 2.798, 12.842], [-1.151, 0.066, 12.961], [-5.761, -0.883, 12.991], [-4.185, 3.742, 13.074], [-2.175, 5.551, 13.007], [-6.305, 1.887, 13.122], [-5.213, -3.564, 13.068], [-3.705, 0.955, 13.165], [-3.157, -1.768, 13.28], [-1.719, 7.016, 15.275], [-1.262, 4.234, 15.254], [-0.755, 1.554, 15.261], [-3.304, 2.438, 15.419], [-3.819, 5.2, 15.476], [-5.43, 0.623, 15.431], [-2.779, -0.297, 15.487], [-5.932, 3.368, 15.434], [-4.947, -2.092, 15.451], [-5.2, 2.091, 17.736], [-0.468, 3.004, 17.625], [-2.029, -1.532, 17.788], [-4.635, -0.631, 17.756], [0.064, 0.263, 17.611], [-3.062, 3.884, 17.77], [-4.108, -3.334, 17.754], [-1.002, 5.74, 17.605], [-2.542, 1.203, 17.789], [-7.231, 1.7, 19.999], [-2.484, 2.6, 20.102], [-4.094, -1.924, 20.104], [-6.607, -1.031, 19.981], [-1.901, -0.117, 20.182], [-5.013, 3.521, 20.076], [-6.094, -3.716, 19.992], [-2.933, 5.376, 20.119], [-4.516, 0.835, 20.09]]}, "structure_relaxed_in_r2scan": {"lattice_angstrom": [[-1.573, 8.172, 0.0], [-6.291, -5.448, 0.0], [2.609, 1.772, 37.308]], "species": ["Ta", "Ta", "Pd", "Pd", "Ta", "Pd", "Pd", "Pd", "Pd", "Pd", "Pd", "Pd", "Pd", "Pd", "Pd", "Ta", "Ta", "Ta", "N", "N", "N", "N", "N", "N", "N", "Ga", "Ga", "Ga", "Ga", "Ga", "Ga", "N", "N", "N", "N", "N", "N", "N", "Al", "Al", "Al", "Al", "Al", "Al", "Al", "N", "N", "N", "N", "N", "N", "N", "Ga", "Ga", "Ga", "Ga", "Ga", "Ga", "Ga", "N", "N", "N", "N", "N", "N", "N", "Al", "Al", "Al", "Al", "Al", "Al", "Al", "N", "N", "N", "N", "N", "N", "N", "Ga", "Ga", "Ga", "Ga", "Ga", "Ga", "Ga", "N", "N", "N", "N", "N", "N", "N", "Al", "Al", "Al", "Al", "Al", "Al", "Al", "N", "N", "N", "N", "N", "N", "N", "Ga", "Ga", "Ga", "Ga", "Ga", "Ga", "Ga", "Al", "N", "N", "N", "N", "N", "N", "N", "Al", "Al", "Al", "Al", "Al", "Al", "N", "N", "N", "N", "N", "N", "Ta", "Ga", "Ga", "Ga", "Ga", "Ga", "Ga", "Ta", "Pd", "Pd", "Pd", "Pd", "Pd", "Pd", "Pd", "Ta", "Ta", "Pd", "Pd", "Ta", "Pd", "Pd", "Pd", "Pd", "Ta", "Ta", "Ta", "Ta", "Pd", "Pd", "Pd", "Pd", "Pd", "Pd", "Ta", "Ta", "Ta", "Pd", "Pd", "Pd", "Pd", "Pd", "Pd"], "cartesian_positions_angstrom": [[-1.091, 5.917, -14.915], [-2.696, 1.376, -14.957], [-0.137, 0.502, -14.943], [-2.174, -1.443, -15.025], [-4.277, -3.215, -14.82], [-3.252, 4.074, -15.016], [-0.552, 3.164, -14.892], [-5.362, 2.185, -14.838], [-4.741, -0.41, -14.716], [-6.778, -0.647, -12.683], [-2.35, 2.781, -12.755], [-2.356, 0.013, -12.745], [-5.086, 3.609, -12.651], [-7.453, 1.996, -12.661], [-4.304, -1.966, -12.567], [-3.18, 5.481, -12.58], [-4.781, 1.008, -12.156], [-6.316, -3.638, -11.224], [-4.736, 2.596, -10.536], [-4.729, -2.734, -10.53], [-3.247, 0.067, -10.529], [-1.578, 2.734, -10.537], [-6.171, 0.059, -10.501], [-3.15, 5.458, -10.564], [-0.014, 0.012, -10.515], [-4.741, 4.464, -9.898], [-1.497, 4.566, -9.909], [-1.635, -0.843, -9.896], [-3.098, 1.834, -9.777], [-4.718, -0.948, -9.756], [-6.345, 1.852, -9.755], [-4.715, 4.524, -7.942], [-1.563, 4.553, -7.945], [-1.587, -0.905, -7.937], [-3.142, 1.826, -7.855], [-4.709, -0.921, -7.838], [-6.304, 1.818, -7.841], [-6.29, -3.631, -7.772], [-3.145, 5.447, -7.359], [-1.52, 2.716, -7.328], [-0.021, 0.054, -7.319], [-4.755, -2.767, -7.318], [-4.719, 2.729, -7.299], [-3.138, -0.0, -7.298], [-6.295, -0.007, -7.3], [-4.696, -2.724, -5.406], [-6.29, -0.006, -5.414], [-3.141, 0.005, -5.413], [-4.723, 2.726, -5.415], [-0.011, -0.02, -5.406], [-1.586, 2.743, -5.412], [-3.146, 5.448, -5.455], [-6.292, -3.631, -4.795], [-1.58, 4.544, -4.762], [-4.713, -0.914, -4.763], [-6.299, 1.815, -4.763], [-1.573, -0.916, -4.762], [-3.142, 1.824, -4.762], [-4.712, 4.543, -4.761], [-6.291, -3.632, -2.798], [-1.573, 4.54, -2.798], [-4.718, -0.908, -2.798], [-6.291, 1.816, -2.798], [-1.573, -0.908, -2.798], [-3.145, 1.816, -2.798], [-4.718, 4.54, -2.798], [-4.718, -2.724, -2.226], [-6.291, 0.0, -2.226], [-3.145, 0.0, -2.226], [-4.718, 2.724, -2.226], [0.0, 0.0, -2.226], [-1.573, 2.724, -2.226], [-3.145, 5.448, -2.226], [-4.718, -2.724, -0.334], [-6.291, 0.0, -0.334], [-3.145, 0.0, -0.334], [-4.718, 2.724, -0.334], [0.0, 0.0, -0.334], [-1.573, 2.724, -0.334], [-3.145, 5.448, -0.334], [-6.291, -3.632, 0.334], [-1.573, 4.54, 0.334], [-4.718, -0.908, 0.334], [-6.291, 1.816, 0.334], [-1.573, -0.908, 0.334], [-3.145, 1.816, 0.334], [-4.718, 4.54, 0.334], [-6.291, -3.632, 2.3], [-1.573, 4.54, 2.3], [-4.718, -0.908, 2.3], [-6.291, 1.816, 2.3], [-1.573, -0.908, 2.3], [-3.145, 1.816, 2.3], [-4.718, 4.54, 2.3], [-4.718, -2.724, 2.872], [-6.291, 0.0, 2.872], [-3.145, 0.0, 2.872], [-4.718, 2.724, 2.872], [0.0, 0.0, 2.872], [-1.573, 2.724, 2.872], [-3.145, 5.448, 2.872], [-4.718, -2.724, 4.769], [-6.29, -0.002, 4.77], [-3.15, -0.004, 4.769], [-4.723, 2.724, 4.768], [-0.005, -0.006, 4.77], [-1.579, 2.722, 4.786], [-3.154, 5.45, 4.77], [-6.28, -3.64, 5.406], [-1.579, 4.557, 5.406], [-4.718, -0.911, 5.44], [-6.293, 1.815, 5.429], [-1.581, -0.909, 5.44], [-3.167, 1.804, 5.414], [-4.722, 4.537, 5.438], [-1.584, 2.722, 7.759], [-6.299, -3.636, 7.39], [-1.582, 4.542, 7.394], [-3.161, 1.812, 7.405], [-4.732, 4.529, 7.391], [-1.581, -0.911, 7.396], [-4.72, -0.908, 7.394], [-6.296, 1.813, 7.388], [-0.014, -0.008, 7.961], [-6.288, -0.008, 7.964], [-4.73, 2.729, 7.993], [-3.173, 5.444, 8.0], [-4.72, -2.722, 8.001], [-3.149, -0.01, 8.023], [-6.27, -5.447, 9.847], [-3.175, 5.408, 9.855], [-4.758, -2.72, 9.854], [-4.75, 2.691, 9.892], [-6.315, 0.002, 9.851], [-3.129, 0.015, 9.892], [-6.321, 1.799, 10.64], [-4.761, 4.589, 10.75], [-4.681, -0.939, 10.688], [-1.598, -0.966, 10.689], [-1.645, 4.497, 10.716], [-6.29, -3.571, 10.77], [-3.108, 1.792, 10.815], [-1.49, 2.816, 12.873], [-1.046, 0.093, 12.911], [-5.686, -0.837, 12.981], [-4.089, 3.78, 13.118], [-2.068, 5.582, 12.944], [-6.181, 1.928, 13.094], [-5.123, -3.548, 13.016], [-3.617, 0.982, 13.142], [-3.099, -1.727, 13.262], [-1.609, 7.061, 15.176], [-1.137, 4.303, 15.199], [-0.611, 1.608, 15.178], [-3.213, 2.489, 15.388], [-3.705, 5.25, 15.45], [-5.308, 0.675, 15.404], [-2.628, -0.232, 15.468], [-5.83, 3.409, 15.423], [-4.829, -2.046, 15.385], [-5.044, 2.15, 17.692], [-0.33, 3.066, 17.534], [-1.898, -1.474, 17.749], [-4.486, -0.574, 17.731], [0.183, 0.323, 17.548], [-2.905, 3.955, 17.758], [-3.967, -3.262, 17.727], [-0.866, 5.817, 17.525], [-2.408, 1.278, 17.774], [-7.142, 1.763, 19.954], [-2.41, 2.664, 20.089], [-4.027, -1.867, 20.072], [-6.591, -0.982, 19.896], [-1.858, -0.064, 20.152], [-4.994, 3.566, 20.044], [-6.065, -3.652, 19.914], [-2.902, 5.44, 20.112], [-4.491, 0.885, 20.071]]}}, {"contact_face": "(013)", "contact_strains_percent": [1.1, -3.7], "area_angstrom2": 60.0, "formula": "Al28Ga33N63Pd36Ta19", "electron_barrier_eV": 0.86, "hole_barrier_eV": 3.32, "interface_energy_J_per_m2": 1.51, "rough_electron_barrier_at_the_opposite_face_eV": 1.7, "k_mesh": [4, 4, 1], "largest_force_eV_per_angstrom": 0.11, "relaxation_settled": true, "thickest_mixed_layer_angstrom": 2.7, "contact_atoms": 55, "contact_atoms_over_3.6_angstrom_from_the_semiconductors": 33, "structure_from_the_learned_potential": {"lattice_angstrom": [[-1.573, 8.172, 0.0], [-6.291, -5.448, 0.0], [-1.656, 2.073, 36.992]], "species": ["Ta", "Ta", "Pd", "Ta", "Pd", "Pd", "Pd", "Pd", "Pd", "Pd", "Pd", "Pd", "Pd", "Ta", "Pd", "Pd", "Ta", "Ta", "N", "N", "N", "N", "N", "N", "N", "Ga", "Ga", "Ga", "Ga", "Ga", "Ga", "Ga", "N", "N", "N", "N", "N", "N", "N", "Al", "Al", "Al", "Al", "Al", "Al", "Al", "N", "N", "N", "N", "N", "N", "N", "Ga", "Ga", "Ga", "Ga", "Ga", "Ga", "Ga", "N", "N", "N", "N", "N", "N", "N", "Al", "Al", "Al", "Al", "Al", "Al", "Al", "N", "N", "N", "N", "N", "N", "N", "Ga", "Ga", "Ga", "Ga", "Ga", "Ga", "Ga", "N", "N", "N", "N", "N", "N", "N", "Al", "Al", "Al", "Al", "Al", "Al", "Al", "N", "N", "N", "N", "N", "N", "N", "Ga", "Ga", "Ga", "Ga", "Ga", "Ga", "Ga", "Al", "N", "N", "N", "N", "N", "N", "Al", "Al", "Al", "Al", "Al", "Al", "N", "N", "N", "N", "N", "N", "N", "Ta", "Ta", "Ga", "Ga", "N", "Ga", "Ga", "Ta", "Pd", "Pd", "Pd", "Pd", "Pd", "Pd", "Ta", "Ga", "Pd", "Pd", "Pd", "Pd", "Pd", "Ta", "Ta", "Ta", "Pd", "Pd", "Pd", "Pd", "Ta", "Ta", "Ta", "Pd", "Pd", "Pd", "Pd", "Pd", "Pd", "Ta", "Ta", "Ta", "Pd", "Pd", "Pd"], "cartesian_positions_angstrom": [[-1.587, 6.032, -14.932], [-0.575, 0.621, -14.9], [-5.259, -0.328, -14.92], [-1.064, 3.339, -14.894], [-4.755, -3.068, -14.866], [-3.723, 4.232, -14.86], [-3.17, 1.518, -14.855], [-5.834, 2.374, -14.852], [-2.636, -1.242, -14.815], [-0.992, -0.864, -12.689], [-2.159, 4.599, -12.685], [-5.756, -1.831, -12.655], [-5.348, -4.549, -12.639], [-3.591, 0.029, -12.577], [-6.228, 0.804, -12.59], [-1.685, 1.966, -12.588], [-4.366, 2.783, -12.532], [-3.183, -2.676, -12.271], [-3.285, 5.456, -10.632], [-4.588, -2.724, -10.578], [-3.208, -0.002, -10.57], [-4.666, 2.726, -10.509], [-6.282, -5.445, -10.528], [-6.307, 0.02, -10.488], [-1.563, 2.698, -10.49], [-1.6, 4.542, -9.94], [-6.253, -3.63, -9.918], [-1.572, -0.89, -9.9], [-6.309, 1.818, -9.866], [-4.771, -0.919, -9.837], [-3.099, 1.8, -9.819], [-4.706, 4.479, -9.697], [-1.594, 4.55, -7.949], [-1.58, -0.91, -7.936], [-6.272, -3.618, -7.928], [-4.722, -0.917, -7.896], [-6.282, 1.826, -7.898], [-3.146, 1.802, -7.887], [-4.714, 4.528, -7.82], [0.002, 0.013, -7.34], [-1.562, 2.732, -7.342], [-6.306, 0.004, -7.335], [-3.146, -0.012, -7.31], [-3.129, 5.459, -7.302], [-4.733, -2.722, -7.287], [-4.719, 2.695, -7.275], [-4.721, -2.722, -5.415], [-6.296, -0.001, -5.444], [-3.146, -0.004, -5.431], [-4.718, 2.718, -5.407], [-0.005, 0.003, -5.446], [-1.572, 2.728, -5.448], [-3.141, 5.453, -5.426], [-6.296, -3.632, -4.756], [-1.571, 4.538, -4.755], [-4.723, -0.903, -4.754], [-6.3, 1.814, -4.756], [-1.57, -0.904, -4.753], [-3.138, 1.814, -4.754], [-4.716, 4.542, -4.751], [-6.291, -3.632, -2.798], [-1.573, 4.54, -2.798], [-4.718, -0.908, -2.798], [-6.291, 1.816, -2.798], [-1.573, -0.908, -2.798], [-3.145, 1.816, -2.798], [-4.718, 4.54, -2.798], [-4.718, -2.724, -2.226], [-6.291, 0.0, -2.226], [-3.145, 0.0, -2.226], [-4.718, 2.724, -2.226], [0.0, 0.0, -2.226], [-1.573, 2.724, -2.226], [-3.145, 5.448, -2.226], [-4.718, -2.724, -0.334], [-6.291, 0.0, -0.334], [-3.145, 0.0, -0.334], [-4.718, 2.724, -0.334], [0.0, 0.0, -0.334], [-1.573, 2.724, -0.334], [-3.145, 5.448, -0.334], [-6.291, -3.632, 0.334], [-1.573, 4.54, 0.334], [-4.718, -0.908, 0.334], [-6.291, 1.816, 0.334], [-1.573, -0.908, 0.334], [-3.145, 1.816, 0.334], [-4.718, 4.54, 0.334], [-6.291, -3.632, 2.3], [-1.573, 4.54, 2.3], [-4.718, -0.908, 2.3], [-6.291, 1.816, 2.3], [-1.573, -0.908, 2.3], [-3.145, 1.816, 2.3], [-4.718, 4.54, 2.3], [-4.718, -2.724, 2.872], [-6.291, 0.0, 2.872], [-3.145, 0.0, 2.872], [-4.718, 2.724, 2.872], [0.0, 0.0, 2.872], [-1.573, 2.724, 2.872], [-3.145, 5.448, 2.872], [-4.72, -2.723, 4.78], [-6.296, 0.001, 4.775], [-3.144, -0.001, 4.785], [-4.716, 2.723, 4.786], [-0.004, 0.002, 4.779], [-1.573, 2.724, 4.776], [-3.145, 5.449, 4.773], [-6.294, -3.631, 5.421], [-1.577, 4.539, 5.415], [-4.725, -0.904, 5.411], [-6.297, 1.816, 5.413], [-1.569, -0.914, 5.425], [-3.137, 1.815, 5.415], [-4.714, 4.547, 5.412], [-3.145, -0.027, 7.921], [-6.295, 1.816, 7.398], [-6.296, -3.622, 7.404], [-1.577, 4.54, 7.396], [-1.571, -0.928, 7.416], [-4.732, -0.9, 7.4], [-4.709, 4.546, 7.404], [-4.725, 2.723, 7.89], [-4.724, -2.718, 7.92], [-6.295, -5.439, 7.962], [-6.308, 0.005, 7.931], [-3.128, 5.436, 7.973], [-1.551, 2.749, 7.964], [-3.126, 1.814, 7.436], [-0.018, 0.037, 9.824], [-4.7, 2.729, 9.821], [-4.678, -2.717, 9.819], [-6.412, -0.045, 9.85], [-1.574, 2.832, 9.939], [-3.095, 5.357, 9.946], [-3.108, 1.789, 10.582], [-4.751, 4.539, 10.673], [-1.522, -0.817, 10.745], [-4.752, -0.908, 10.733], [-3.168, -0.026, 9.836], [-6.224, -3.686, 10.794], [-6.416, 1.878, 10.764], [-1.436, 4.646, 11.027], [-3.805, 2.505, 12.916], [-6.465, 3.315, 12.87], [-5.901, 0.56, 12.884], [-1.305, 1.344, 12.868], [-5.467, -2.13, 12.887], [-2.32, 6.634, 12.948], [-3.346, -0.325, 13.165], [-4.372, 5.026, 13.295], [-4.378, 0.855, 15.252], [-1.713, -0.095, 15.254], [-2.23, 2.656, 15.242], [-3.868, -1.876, 15.266], [-4.931, 3.545, 15.306], [-7.006, 1.736, 15.226], [-6.475, -0.954, 15.215], [-5.957, -3.696, 15.229], [-2.777, 5.34, 15.302], [-6.972, -2.48, 17.515], [-6.449, -5.207, 17.52], [-7.496, 0.236, 17.525], [-2.252, -1.586, 17.544], [-3.316, 3.852, 17.556], [-2.772, 1.147, 17.532], [-5.404, 2.049, 17.574], [-4.877, -0.665, 17.526], [-4.352, -3.394, 17.562], [-3.815, 2.352, 19.842], [-3.284, -0.363, 19.808], [-4.334, 5.088, 19.832], [-5.373, -2.177, 19.841], [-6.425, 3.276, 19.848], [-5.887, 0.531, 19.85], [-2.219, 6.904, 19.807], [-1.7, 4.18, 19.823], [-1.175, 1.463, 19.818]]}, "structure_relaxed_in_r2scan": {"lattice_angstrom": [[-1.573, 8.172, 0.0], [-6.291, -5.448, 0.0], [-1.6, 2.043, 36.961]], "species": ["Ta", "Ta", "Pd", "Ta", "Pd", "Pd", "Pd", "Pd", "Pd", "Pd", "Pd", "Pd", "Pd", "Ta", "Pd", "Pd", "Ta", "Ta", "N", "N", "N", "N", "N", "N", "N", "Ga", "Ga", "Ga", "Ga", "Ga", "Ga", "Ga", "N", "N", "N", "N", "N", "N", "N", "Al", "Al", "Al", "Al", "Al", "Al", "Al", "N", "N", "N", "N", "N", "N", "N", "Ga", "Ga", "Ga", "Ga", "Ga", "Ga", "Ga", "N", "N", "N", "N", "N", "N", "N", "Al", "Al", "Al", "Al", "Al", "Al", "Al", "N", "N", "N", "N", "N", "N", "N", "Ga", "Ga", "Ga", "Ga", "Ga", "Ga", "Ga", "N", "N", "N", "N", "N", "N", "N", "Al", "Al", "Al", "Al", "Al", "Al", "Al", "N", "N", "N", "N", "N", "N", "N", "Ga", "Ga", "Ga", "Ga", "Ga", "Ga", "Ga", "Al", "N", "N", "N", "N", "N", "N", "Al", "Al", "Al", "Al", "Al", "Al", "N", "N", "N", "N", "N", "N", "N", "Ta", "Ta", "Ga", "Ga", "N", "Ga", "Ga", "Ta", "Pd", "Pd", "Pd", "Pd", "Pd", "Pd", "Ta", "Ga", "Pd", "Pd", "Pd", "Pd", "Pd", "Ta", "Ta", "Ta", "Pd", "Pd", "Pd", "Pd", "Ta", "Ta", "Ta", "Pd", "Pd", "Pd", "Pd", "Pd", "Pd", "Ta", "Ta", "Ta", "Pd", "Pd", "Pd"], "cartesian_positions_angstrom": [[-1.581, 6.1, -14.912], [-0.548, 0.667, -14.871], [-5.246, -0.301, -14.92], [-1.056, 3.386, -14.888], [-4.736, -3.03, -14.879], [-3.702, 4.27, -14.854], [-3.152, 1.562, -14.856], [-5.798, 2.401, -14.862], [-2.629, -1.196, -14.801], [-0.98, -0.824, -12.653], [-2.15, 4.631, -12.67], [-5.741, -1.837, -12.654], [-5.303, -4.534, -12.626], [-3.574, 0.063, -12.629], [-6.2, 0.812, -12.566], [-1.679, 1.999, -12.565], [-4.351, 2.793, -12.593], [-3.18, -2.651, -12.286], [-3.281, 5.443, -10.599], [-4.575, -2.724, -10.541], [-3.21, -0.009, -10.579], [-4.662, 2.734, -10.537], [-6.294, -5.455, -10.488], [-6.299, 0.016, -10.455], [-1.562, 2.695, -10.452], [-1.601, 4.542, -9.943], [-6.247, -3.629, -9.932], [-1.583, -0.898, -9.893], [-6.3, 1.823, -9.882], [-4.761, -0.92, -9.833], [-3.111, 1.793, -9.837], [-4.7, 4.472, -9.696], [-1.594, 4.551, -7.93], [-1.586, -0.913, -7.914], [-6.269, -3.619, -7.915], [-4.718, -0.918, -7.876], [-6.278, 1.829, -7.889], [-3.152, 1.798, -7.879], [-4.712, 4.522, -7.806], [0.003, 0.012, -7.35], [-1.563, 2.729, -7.354], [-6.304, 0.005, -7.344], [-3.148, -0.012, -7.305], [-3.13, 5.456, -7.301], [-4.73, -2.725, -7.29], [-4.718, 2.693, -7.273], [-4.719, -2.724, -5.405], [-6.295, -0.002, -5.437], [-3.144, -0.004, -5.416], [-4.716, 2.717, -5.395], [-0.004, 0.001, -5.44], [-1.571, 2.725, -5.444], [-3.141, 5.45, -5.413], [-6.296, -3.635, -4.766], [-1.569, 4.535, -4.764], [-4.724, -0.904, -4.76], [-6.3, 1.812, -4.764], [-1.569, -0.906, -4.759], [-3.136, 1.814, -4.76], [-4.716, 4.54, -4.756], [-6.291, -3.632, -2.798], [-1.573, 4.54, -2.798], [-4.718, -0.908, -2.798], [-6.291, 1.816, -2.798], [-1.573, -0.908, -2.798], [-3.145, 1.816, -2.798], [-4.718, 4.54, -2.798], [-4.718, -2.724, -2.226], [-6.291, 0.0, -2.226], [-3.145, 0.0, -2.226], [-4.718, 2.724, -2.226], [0.0, 0.0, -2.226], [-1.573, 2.724, -2.226], [-3.145, 5.448, -2.226], [-4.718, -2.724, -0.334], [-6.291, 0.0, -0.334], [-3.145, 0.0, -0.334], [-4.718, 2.724, -0.334], [0.0, 0.0, -0.334], [-1.573, 2.724, -0.334], [-3.145, 5.448, -0.334], [-6.291, -3.632, 0.334], [-1.573, 4.54, 0.334], [-4.718, -0.908, 0.334], [-6.291, 1.816, 0.334], [-1.573, -0.908, 0.334], [-3.145, 1.816, 0.334], [-4.718, 4.54, 0.334], [-6.291, -3.632, 2.3], [-1.573, 4.54, 2.3], [-4.718, -0.908, 2.3], [-6.291, 1.816, 2.3], [-1.573, -0.908, 2.3], [-3.145, 1.816, 2.3], [-4.718, 4.54, 2.3], [-4.718, -2.724, 2.872], [-6.291, 0.0, 2.872], [-3.145, 0.0, 2.872], [-4.718, 2.724, 2.872], [0.0, 0.0, 2.872], [-1.573, 2.724, 2.872], [-3.145, 5.448, 2.872], [-4.728, -2.729, 4.772], [-6.308, -0.005, 4.766], [-3.154, -0.007, 4.778], [-4.727, 2.717, 4.778], [-0.014, -0.005, 4.773], [-1.581, 2.722, 4.767], [-3.153, 5.442, 4.764], [-6.305, -3.636, 5.428], [-1.588, 4.535, 5.43], [-4.74, -0.91, 5.42], [-6.308, 1.807, 5.425], [-1.58, -0.924, 5.434], [-3.146, 1.813, 5.424], [-4.722, 4.541, 5.422], [-3.172, -0.035, 7.916], [-6.32, 1.801, 7.394], [-6.316, -3.631, 7.392], [-1.6, 4.53, 7.392], [-1.592, -0.941, 7.405], [-4.762, -0.911, 7.388], [-4.727, 4.534, 7.394], [-4.749, 2.708, 7.903], [-4.742, -2.729, 7.935], [-6.319, -5.447, 7.979], [-6.338, -0.01, 7.98], [-3.148, 5.423, 8.016], [-1.571, 2.739, 7.99], [-3.148, 1.808, 7.409], [-0.071, 0.036, 9.832], [-4.739, 2.701, 9.809], [-4.697, -2.734, 9.813], [-6.468, -0.069, 9.875], [-1.59, 2.793, 9.924], [-3.136, 5.362, 9.961], [-3.126, 1.787, 10.576], [-4.784, 4.491, 10.676], [-1.584, -0.858, 10.708], [-4.783, -0.9, 10.723], [-3.226, -0.037, 9.799], [-6.238, -3.656, 10.806], [-6.518, 1.855, 10.818], [-1.429, 4.619, 11.178], [-3.7, 2.6, 12.881], [-6.376, 3.415, 12.831], [-5.787, 0.64, 12.87], [-1.225, 1.427, 12.89], [-5.429, -2.05, 12.869], [-2.222, 6.698, 12.901], [-3.244, -0.277, 13.102], [-4.224, 5.06, 13.27], [-4.286, 0.889, 15.195], [-1.652, -0.038, 15.226], [-2.15, 2.725, 15.2], [-3.784, -1.858, 15.183], [-4.85, 3.562, 15.27], [-6.919, 1.779, 15.217], [-6.38, -0.92, 15.195], [-5.877, -3.648, 15.211], [-2.691, 5.405, 15.286], [-6.882, -2.454, 17.49], [-6.364, -5.186, 17.491], [-7.408, 0.265, 17.506], [-2.161, -1.544, 17.528], [-3.221, 3.892, 17.535], [-2.686, 1.198, 17.509], [-5.301, 2.087, 17.53], [-4.781, -0.637, 17.477], [-4.247, -3.358, 17.516], [-3.737, 2.364, 19.826], [-3.21, -0.347, 19.787], [-4.256, 5.108, 19.807], [-5.291, -2.162, 19.797], [-6.347, 3.28, 19.793], [-5.813, 0.546, 19.796], [-2.153, 6.932, 19.786], [-1.619, 4.202, 19.798], [-1.096, 1.483, 19.791]]}}], "notes_on_the_results": {"notes": ["in 2 of its 3 cells the two crystals have mixed, so the interface isn't abrupt: the barrier there is that of the mixed layer found, and not of the contact's own crystal and face, and the interface energy includes the heat of that reaction, as far as this thin cell and short search let it go", "the search could add or remove atoms at the chemical potentials given, as if from a reservoir, and the interface energy includes what that gained; had the two crystals been their only source, with pure elements left over or the alloy's proportions shifted, the same cells would give 1.68 J/m², or less if those elements reacted in turn"]}, "run_times": ["structure search with the learned potential PET-MAD, 8 runs (126 to 180 atoms): 690 to 2,084 s each on 16 vCPUs (AMD EPYC).", "r²SCAN relaxation in our DFT code, 3 runs (178 to 180 atoms): 461 to 683 s each on 16 vCPUs (AMD EPYC).", "r²SCAN single point in our DFT code (180 atoms): 1,689 s on 16 vCPUs (Intel Xeon).", "r²SCAN single point in our DFT code, 2 runs (178 to 179 atoms): 432 to 611 s each on 16 vCPUs (AMD EPYC, Intel Xeon)."]}